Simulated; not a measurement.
{"formula": "MgRh2Sb", "space_group": "I4/mmm", "property": "electric field gradients and quadrupole couplings", "method": {"name": "r²SCAN", "program": "dft", "known_error": "In our tests on 74 crystals, 83 quadrupole couplings of various elements lay typically 10% from the measured ones, and within 25% four times in five, though small ones can be far off."}, "notes": ["The gradients are for atoms at rest. Vzz is the tensor's principal value of largest size. A coupling is the size of eQVzz/h, for the isotope's tabulated quadrupole moment Q (Stone, IAEA, INDC(NDS)-0833, 2021).", "Spin–orbit coupling is left out, which can move the gradients at and beside Sb. In our tests it moved some heavy elements' by next to nothing, and Bi's in Bi₂Se₃ by over half."], "caution": "Some of these results are doubtful; see the notes after them.", "structure": {"cell": {"a": 4.238, "c": 6.968}, "sites": [["Mg", "2a", 0, 0, 0], ["Rh", "4d", 0, 0.5, 0.25], ["Sb", "2b", 0, 0, 0.5]], "relaxed_in": "r²SCAN", "starting_structure": "a calculated one from the Alexandria database"}, "values": {"sites": {"Mg": {"Vzz_1e21_V_per_m2": -0.77, "asymmetry": 0.0, "isotope": "25Mg", "quadrupole_coupling_size_MHz": 3.72, "highest_NQR_line_MHz": 1.12}, "Rh": {"Vzz_1e21_V_per_m2": 2.64, "asymmetry": 0.0}, "Sb": {"Vzz_1e21_V_per_m2": -4.01, "asymmetry": 0.0, "Vzz_axis": "along c", "isotope": "121Sb", "quadrupole_coupling_size_MHz": 52.6, "highest_NQR_line_MHz": 15.8}}}, "ground_state": {"method": "r²SCAN", "program": "dft", "energy_above_hull_meV_per_atom": 45, "magnetic_order": "none"}, "notes_on_the_results": {"notes": ["By Löwdin's projections, Sb's p orbital along the axis of Vzz holds 1.21 electrons, and the two across it 1.19 each on average. These counts move charge from anions to cations, so they compare only between sites with like neighbours, and to about 0.03 electron. In our tests an imbalance of under 0.2 electron followed the gradient poorly.", "At Mg and Rh, a coarser mesh of k-points may change the gradient by up to a quarter, or by 0.04 × 10²¹ V/m² where it is small."]}, "run_times": {"this_property": ["r²SCAN single point with electric field gradients (4 atoms, 16,384 k-points): 36 s on 16 vCPUs (Intel Xeon).", "r²SCAN single point with electric field gradients (4 atoms, 19×19×19 k-mesh): 30 s on 4 vCPUs (Intel Xeon).", "r²SCAN single point (4 atoms, 3,456 k-points): 21 s on 4 vCPUs (Intel Xeon).", "Together these used 13 vCPU-minutes."]}}